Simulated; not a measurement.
{"formula": "C14H14Mn2NO8P", "space_group": "P-1", "property": "relaxed structure and formation energy", "method": {"name": "r²SCAN+rVV10", "program": "dft", "known_error": "On molecular and organic crystals with hydrogen in our tests, none with a Hubbard U, it put 14 formation energies 0.1 eV per atom below their measured enthalpies, and made volumes 5% too small, on average. Its competing phases and elements may have used any of our builds. Put on one zero, their energies agreed within 0.13 meV per atom in nine of ten, but about one magnetic run in fifty ended in another state."}, "notes": ["The hull is built from a list of measured and predicted phases of these elements, in the same method. Most of those were relaxed by a learned potential and then loosely by DFT, which in a few left the potential's cell as it was.", "In our tests the cohesive energies of 22 transition metals missed by 0.4 eV per atom on average, and a compound carries its elements' errors in proportion.", "The formation energy leaves out zero-point energy, which matters with so much hydrogen.", "The cohesive energy is relative to free atoms, and not to free molecules.", "An organic compound can lie far above the hull and still keep, since its bonds change only over high barriers.", "The groups are judged by their atoms' distances, and leave out bonds to metals.", "A label such as H1 counts that element's sites, in the structure's order.", "Our list of phases has no other structure of this formula, so none was compared.", "In a crystal of molecules, the gap in r²SCAN+rVV10 was typically 35 to 45% narrower than by G₀W₀ in our tests."], "structure": {"cell": {"a": 6.512, "b": 9.431, "c": 15.026, "alpha": 104.06, "beta": 97, "gamma": 97.55}, "sites": [["N", "2i", 0.1304, 0.4636, 0.249], ["H", "2i", 0.0934, 0.2878, 0.3077], ["H", "2i", 0.1008, 0.442, 0.6104], ["H", "2i", 0.0881, 0.8333, 0.8122], ["H", "2i", 0.1108, 0.4091, 0.1061], ["H", "2i", 0.0958, 0.8386, 0.9298], ["H", "2i", 0.1247, 0.6112, 0.5775], ["H", "2i", 0.2226, 0.7103, 0.8596], ["H", "2i", 0.2354, 0.6086, 0.6903], ["H", "2i", 0.2801, 0.4017, 0.4607], ["H", "2i", 0.3268, 0.216, 0.2119], ["H", "2i", 0.3036, 0.1983, 0.0912], ["H", "2i", 0.2982, 0.5816, 0.444], ["H", "2i", 0.4379, 0.4515, 0.3818], ["H", "2i", 0.4529, 0.3594, 0.1704], ["Mn", "2i", 0.2505, 0.8515, 0.3454], ["Mn", "2i", 0.2967, 0.7364, 0.1497], ["C", "2i", 0.0101, 0.9147, 0.3051], ["C", "2i", 0.0498, 0.793, 0.1109], ["C", "2i", 0.1028, 0.4076, 0.3324], ["C", "2i", 0.0844, 0.7641, 0.8607], ["C", "2i", 0.1163, 0.3483, 0.1592], ["C", "2i", 0.1025, 0.5612, 0.6346], ["C", "2i", 0.1608, 0.857, 0.4534], ["C", "2i", 0.2918, 0.465, 0.4091], ["C", "2i", 0.275, 0.6071, 0.0404], ["C", "2i", 0.3118, 0.2766, 0.1587], ["C", "2i", 0.3919, 0.0342, 0.3539], ["C", "2i", 0.4473, 0.9013, 0.1332], ["C", "2i", 0.4652, 0.3263, 0.8101], ["C", "2i", 0.4965, 0.8023, 0.3902], ["P", "2i", 0.1668, 0.6375, 0.2491], ["O", "2i", 0.1036, 0.1749, 0.9181], ["O", "2i", 0.1008, 0.8577, 0.5225], ["O", "2i", 0.1374, 0.0393, 0.7161], ["O", "2i", 0.2603, 0.5209, 0.9697], ["O", "2i", 0.3188, 0.3702, 0.7843], ["O", "2i", 0.3481, 0.2249, 0.5788], ["O", "2i", 0.4593, -0.0044, 0.8794], ["O", "2i", 0.4797, 0.1505, 0.3588]], "relaxed_in": "r²SCAN+rVV10", "before_relaxation": {"source": "a measured one from the Crystallography Open Database", "space_group": "P-1", "cell": {"a": 6.674, "b": 9.504, "c": 15.428, "alpha": 104.34, "beta": 96.66, "gamma": 97.44}, "sites": [["N", "2i", 0.121, 0.4568, 0.2495], ["H", "2i", 0.0689, 0.2917, 0.309], ["H", "2i", 0.0964, 0.4525, 0.6144], ["H", "2i", 0.1094, 0.818, 0.8175], ["H", "2i", 0.1099, 0.3952, 0.1123], ["H", "2i", 0.1149, 0.8251, 0.9225], ["H", "2i", 0.1334, 0.6048, 0.5874], ["H", "2i", 0.2118, 0.7006, 0.8586], ["H", "2i", 0.2237, 0.5968, 0.6865], ["H", "2i", 0.2581, 0.3945, 0.4486], ["H", "2i", 0.2773, 0.2027, 0.2048], ["H", "2i", 0.2778, 0.1942, 0.1], ["H", "2i", 0.2825, 0.556, 0.4333], ["H", "2i", 0.3966, 0.4339, 0.3771], ["H", "2i", 0.4108, 0.3311, 0.176], ["Mn", "2i", 0.2536, 0.8421, 0.3442], ["Mn", "2i", 0.2987, 0.7284, 0.1548], ["C", "2i", 0.017, 0.9079, 0.3068], ["C", "2i", 0.0595, 0.7907, 0.1164], ["C", "2i", 0.0874, 0.4016, 0.3297], ["C", "2i", 0.1013, 0.7593, 0.8615], ["C", "2i", 0.1033, 0.3421, 0.1606], ["C", "2i", 0.1089, 0.5597, 0.6366], ["C", "2i", 0.1661, 0.8519, 0.4523], ["C", "2i", 0.2726, 0.4509, 0.4038], ["C", "2i", 0.2753, 0.5996, 0.0454], ["C", "2i", 0.2831, 0.2603, 0.1603], ["C", "2i", 0.3969, 0.0236, 0.3501], ["C", "2i", 0.4499, 0.8955, 0.1411], ["C", "2i", 0.4656, 0.337, 0.8098], ["C", "2i", 0.4948, 0.7914, 0.3887], ["P", "2i", 0.1682, 0.6293, 0.2505], ["O", "2i", 0.0843, 0.1729, 0.9116], ["O", "2i", 0.1084, 0.8553, 0.5197], ["O", "2i", 0.1255, 0.0459, 0.7124], ["O", "2i", 0.2589, 0.5156, 0.9763], ["O", "2i", 0.3218, 0.3807, 0.7885], ["O", "2i", 0.356, 0.2363, 0.5814], ["O", "2i", 0.4587, 0.003, 0.8697], ["O", "2i", 0.4848, 0.1363, 0.3534]]}}, "values": {"formation_energy_eV_per_atom": -0.429, "energy_above_hull_meV_per_atom": 367, "cohesive_energy_eV_per_atom": 4.9, "band_gap_eV": 2.5, "gap_is_direct": true, "least_direct_gap_eV": 2.5, "density_g_per_cm3": 1.76, "volume_Å3_per_atom": 10.95, "magnetic_order": "none", "covalent_groups_of_non_metals_per_formula_unit": {"C6H14NP": 1, "CO": 8}, "dimensions_of_bonding": 0, "is_polar": false, "nearest_neighbours_Å": {"H–C": 1.09, "C–O": 1.15, "N–C": 1.5, "N–P": 1.62, "Mn–C": 1.77}, "neighbours": {"N": "2 C at 1.50 Å and 1 P at 1.62 Å", "H1, H2, H3, H4, H5, H6, H7, H8, H9, H10, H11, H12, H13 and H14": "1 C at 1.09 Å", "Mn1 and Mn2": "4 C at 1.77 to 1.83 Å, 1 P at 2.14 Å and 1 Mn at 2.94 Å", "C1, C2, C7, C9, C11, C12, C13 and C14": "1 O at 1.15 Å and 1 Mn at 1.77 to 1.83 Å (O–C–Mn 176 to 179°)", "C3 and C5": "1 H at 1.09 Å, 1 N at 1.50 Å and 2 C at 1.52 Å", "C4, C6, C8 and C10": "3 H at 1.09 Å and 1 C at 1.52 Å", "P": "1 N at 1.62 Å and 2 Mn at 2.14 Å", "O1, O2, O3, O4, O5, O6, O7 and O8": "1 C at 1.15 Å"}, "lowest_mixture_of_other_formulas": [{"formula": "NH4MnPO4·H2O", "space_group": "Pmn2_1", "share_of_atoms": 0.35, "formation_energy_eV_per_atom": -1.431}, {"formula": "C", "share_of_atoms": 0.319}, {"formula": "CH4", "space_group": "I-43m", "share_of_atoms": 0.156, "formation_energy_eV_per_atom": -0.258, "structure_is_from": "the Materials Project"}, {"formula": "MnO(OH)", "space_group": "P2_1/c", "share_of_atoms": 0.1, "formation_energy_eV_per_atom": -1.754, "structure_is_from": "the Materials Project"}, {"formula": "H2O", "space_group": "R-3", "share_of_atoms": 0.075, "formation_energy_eV_per_atom": -1.067, "structure_is_from": "the Materials Project"}], "energy_above_that_mixture_meV_per_atom": 367}, "measured": ["Measured at 125 K: a = 6.674 Å, b = 9.504 Å, c = 15.428 Å, α = 104.34°, β = 96.66° and γ = 97.44° (Chemical Communications, 2005; COD 7100141). The relaxed volume is 5.7% smaller. In the measured cell, the relaxed fractional coordinates put every atom but H within 0.24 Å of its measured place, and every H within 0.40 Å. A measured place of H is often rough, above all where it was found with X-rays, which hardly see H and put it too near the atom that it is bonded to."], "notes_on_the_results": {"notes": ["DFT reaches this structure both by itself and after a learned potential has taken the relaxation's first steps. No distortion of lower symmetry was looked for, except any that an order of spins or orbitals brings, so the crystal may be unstable against one.", "Its volume ends 6% smaller than in the measured structure from which it began. The calculation leaves out thermal and zero-point expansion.", "The strongest bonds, judged by their lengths, form separate Mn₂C₁₄PO₈NH₁₄ groups, and the shortest contact between those is H–H at 2.36 Å. Between atoms other than H it is O–O at 2.90 Å.", "The formation energy is relative to N₂ molecules, H₂ molecules, antiferromagnetic δ-Mn (lower in r²SCAN+rVV10 than its usual form), graphite, black P (measured enthalpies usually start from red P or else from white P, which lies higher) and O₂ molecules.", "No moments survive from a start with parallel spins.", "The band gap is direct, at the zone-boundary point k = (0.5, 0, 0). The valence bands are as high at the zone-boundary point k = (0.5, 0, −0.5), to within 0.01 eV. Here k is in the reciprocal axes of the conventional cell."]}, "run_times": {"relaxation_and_ground_state": ["The learned potential PET-OMat, first guess at the structure, which DFT may not use (80 atoms): 73 s on 4 vCPUs (AMD EPYC).", "r²SCAN+rVV10 single point, 2 runs (80 atoms, spin-polarised): 24 s (18 k-points) and 36 s (8 k-points) on 16 vCPUs (Intel Xeon).", "r²SCAN+rVV10 relaxation, 4 runs (80 atoms): from 19 s (18 k-points, 2 steps) to 74 s (8 k-points, 15 steps) on 16 vCPUs (Intel Xeon), summing to 3.8 min.", "r²SCAN+rVV10 single point with band energies, 3 runs (80 atoms, 18 k-points): from 22 s (bands at 15 k-points) to 69 s (bands at 60 k-points) on 16 vCPUs (Intel Xeon), summing to 2.3 min.", "Together these used 2.0 vCPU-hours."]}}